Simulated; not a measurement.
{"formula": "LaRu4As12", "space_group": "Im-3", "property": "plasma frequency and Fermi velocity", "method": {"name": "r²SCAN", "program": "The DFT code and BoltzTraP2 26.3.1", "known_error": "In our tests on 28 metals, its plasma frequencies missed the measured ones by 13% in the median and were mostly too high, most of all in the magnets Fe and FeSn, at 1.7 and 2.6 times the measured."}, "notes": ["BoltzTraP2 interpolated the bands from 119 irreducible k-points. The sums over the Fermi surface are at 300 K, without spin–orbit coupling. The plasma frequency is Drude's, unscreened. All electrons are taken to have one mean free path λ, which isn't calculated. Correlations that make electrons heavier are left out."], "values": {"plasma_frequency_eV": 1.67, "rms_fermi_velocity_1e5_m_per_s": 1.99, "resistivity_times_mean_free_path_1e-16_ohm_m2": 40.2}, "structure": {"cell": {"a": 8.545}, "sites": [["La", "2a", 0, 0, 0], ["Ru", "8c", 0.25, 0.25, 0.25], ["As", "24g", 0, 0.15, 0.3502]], "relaxed_in": "r²SCAN", "starting_structure": "a calculated one from the Open Quantum Materials Database"}, "ground_state": {"method": "r²SCAN", "program": "dft", "energy_above_hull_meV_per_atom": 0, "magnetic_order": "none"}, "run_times": {"this_property": ["r²SCAN single point with band energies, 5 runs (17 atoms, 6×6×6 k-mesh): from 8 s (bands at 23 k-points) to 35 s (bands at 320 k-points) on 16 vCPUs (AMD EPYC), summing to 97 s.", "BoltzTraP2, band interpolation and Boltzmann transport, 3 runs (17 atoms, 6 bands): from 3 s (23 irreducible k-points) to 4 s (119 irreducible k-points) on 4 vCPUs (AMD EPYC), summing to 10 s.", "Together these used 27 vCPU-minutes."]}}